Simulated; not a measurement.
{"formula": "Na2CuPt2O6", "space_group": "C2/m", "property": "magnetic ground state among collinear orders", "method": {"name": "r²SCAN+U (U = 3 eV on Cu)", "program": "dft", "known_error": "It can choose the wrong order, or give one to a crystal that really has none, and on three antiferromagnets of divalent Cu in our tests, r²SCAN with a U made the strongest coupling 1.3 to 1.9 times the measured one. Its competing phases and elements may have used any of our builds. Put on one zero, their energies agreed within 0.13 meV per atom in nine of ten, but about one magnetic run in fifty ended in another state."}, "notes": ["The moments are spins alone, and a site's is that within a sphere whose radius is about 0.4 of its atom's shortest bond.", "A label such as O1 counts that element's sites, in the structure's order.", "The values with spin–orbit coupling rest on a further run, with no atom moved and the spins started along c. All the others leave it out.", "In our tests on ten oxides and oxychlorides of divalent Cu, the gap in r²SCAN with a U missed measured ones by 0.4 eV on average, and was from 1.0 too narrow to 0.4 too wide.", "Where Cu is beyond divalent, the gap and the moments can be false: r²SCAN with a U gave both to LaCuO₃, whose films are paramagnetic metals (Wang et al., arXiv:2504.07369, 2025)."], "caution": "Some of these results are doubtful; see the notes after them.", "structure": {"cell": {"a": 5.244, "b": 9.46, "c": 5.571, "beta": 107.42}, "sites": [["Na", "4g", 0, 0.1601, 0], ["Cu", "2c", 0, 0, 0.5], ["Pt", "4h", 0, 0.3348, 0.5], ["O", "4i", 0.2655, 0, 0.3161], ["O", "8j", 0.2318, 0.1791, 0.697]], "relaxed_in": "r²SCAN+U (U = 3 eV on Cu)", "starting_structure": "a calculated one from the Alexandria database"}, "values": {"magnetic_order": "antiferromagnetic", "kind_of_order_is_decided_in_this_method": false, "net_moment_μB_per_formula_unit": 0.0, "site_moments_μB": {"Cu": [0.7, -0.7], "O1": [0.08, -0.08], "O2": [0.03, -0.03]}, "with_spin_orbit": {"sizes_of_spin_moments_μB": {"Cu": 0.7}}, "without_it_on_the_same_k_points": {"sizes_of_spin_moments_μB": {"Cu": 0.7}}, "list_of_orders": [{"order": "the ground state's order (spins opposed in all of the Cu–Cu pairs at 5.24 Å, half at 5.41 Å and none at 5.57 Å)", "energy_meV_per_magnetic_atom": -0.4}, {"order": "spins opposed in all of the Cu–Cu pairs at 5.24 Å, half at 5.41 Å and all at 5.57 Å", "energy_meV_per_magnetic_atom": -0.3}, {"order": "spins opposed in none of the Cu–Cu pairs at 5.24 Å, none at 5.41 Å and all at 5.57 Å", "energy_meV_per_magnetic_atom": -0.1}, {"order": "spins opposed in none of the Cu–Cu pairs at 5.24 Å, all at 5.41 Å and all at 5.57 Å", "energy_meV_per_magnetic_atom": -0.1}, {"order": "parallel spins", "energy_meV_per_magnetic_atom": 0}]}, "ground_state": {"method": "r²SCAN+U", "program": "dft", "energy_above_hull_meV_per_atom": 0}, "notes_on_the_results": {"notes": ["By their coarse meshes of k-points, the list's energies can be several meV off.", "The lowest orders that were compared lie within 1 meV per magnetic atom of each other, so in this method the crystal would order only below about 10 K, if at all, unless other pairs of spins couple more strongly.", "The magnetic order is undecided, since the lowest states are too close to rank with confidence. One of them has a net moment of 1.0 μB per formula unit, and the values are for another. Spins are opposed in all of the Cu–Cu pairs at 5.24 Å and in half at 5.41 Å. The spins form alternating (110) layers, 4.4 Å apart.", "This is the lowest state found from seven collinear starts. The list's distances and energies, per Cu, are from rougher runs with fewer k-points, on the structure relaxed from parallel spins. With the full k-points, and relaxed only where that promised a gain, this state lies 0.4 meV per Cu below parallel spins. Relaxing this order promised next to no gain, so its structure is the one to which the parallel start relaxed. The gap depends on the order: in r²SCAN+U and on the same k-points, another state, with a net moment of 1.0 μB per formula unit, has a gap that is 0.18 eV narrower. The list leaves out further states, from 0.0 up.", "The electrons with a U may settle in several states, and this is the lowest that a search found in this cell."]}}